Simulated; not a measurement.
{"formula": "Sr(PF6)F", "space_group": "P-1", "property": "refractive index and optical absorption", "method": {"name": "r²SCAN by independent particles, moved to HSE06's gap, without excitons, local fields, phonons or spin–orbit coupling", "program": "dft", "known_error": "In our tests on 54 crystals with direct gaps over 1.2 eV, it missed the refractive index measured below the gap by 3% on average, while Abbe numbers were about a quarter too high, and absorption near the edge was often only half the measured."}, "notes": ["The onsets rest on HSE06's gap, which is too narrow in such halides, and leave out excitons, which lower a real edge and so take back part of that error. In our tests on five, that gap lay from 1.5 eV under the measured edge of absorption to 0.3 above it.", "The remaining notes are on the crystal's structure and ground state.", "The gap of a halide in r²SCAN is typically 25 to 35% too narrow, by our tests."], "caution": "The crystal's structure or ground state is in some doubt; see the notes after the results.", "values": {"refractive_index_at_long_wavelengths": 1.41, "electronic_permittivity": 1.98, "refractive_index_at_589_nm": 1.41, "refractive_index_at_589_nm_by_polarisation": {"at 35° from b": 1.4, "at 32° from a": 1.42, "at 55° from c": 1.42}, "birefringence_at_long_wavelengths": 0.014, "birefringence_at_589_nm": 0.014, "abbe_number": 130, "onset_of_direct_absorption_at_1_per_μm_eV": 9.52, "onset_above_band_gap_eV": 0.36, "onset_of_direct_absorption_at_10_per_μm_eV": 11.31, "direct_absorption_at_589_nm_per_μm": 0, "efficiency_of_an_ideal_solar_cell_0.5_μm_thick_by_direct_absorption_percent": 0.0}, "structure": {"cell": {"a": 4.607, "b": 7.026, "c": 7.57, "alpha": 104.43, "beta": 85.76, "gamma": 98.12}, "sites": [["Sr", "2i", 0.2377, 0.3163, 0.3312], ["P", "2i", 0.3371, 0.1857, 0.8135], ["F", "2i", 0.1187, -0.0138, 0.8257], ["F", "2i", 0.2, 0.1795, 0.6202], ["F", "2i", 0.0979, 0.319, 0.9214], ["F", "2i", 0.2556, 0.6031, 0.5882], ["F", "2i", 0.441, 0.619, 0.2031], ["F", "2i", 0.5268, 0.8084, 0.9934], ["F", "2i", 0.4216, -0.0483, 0.2928]], "relaxed_in": "r²SCAN", "starting_structure": "a guess, made by putting other elements into another crystal's structure, and relaxing or resizing it with learned potentials"}, "ground_state": {"method": "r²SCAN", "program": "dft", "energy_above_hull_meV_per_atom": 0, "magnetic_order": "none"}, "notes_on_the_results": {"notes": ["Every transition is moved up by 1.36 eV, which makes the least direct gap 9.16 eV, as in HSE06. That is also its band gap.", "The transition across r²SCAN's least direct gap, at Γ, is weak: its Kane energy 2|p|²/m is 0.32 eV, as a mean over polarisations. The first transition at that point whose mean Kane energy is 1 eV or more lies 1.62 eV higher.", "Direct absorption that is under 1 per μm, but can still matter in a thick piece, begins at the least direct gap of 9.16 eV.", "Some polarisation reaches 1 per μm at 9.39 eV, and at 9.56 eV all of them do, a spread of 0.17 eV. The first polarisation lies at 13° from a and the last at 44° from c, 57° apart.", "Up to 16 eV, the mean ε₂, smoothed, has a peak of 1.8 at 12.8 eV.", "The remaining notes are on the crystal's structure and ground state.", "The crystal's relaxation moved far from the starting structure."]}, "run_times": {"this_property": ["HSE06 single point with band energies (18 atoms, 24 k-points, bands at 4 k-points): 15 s on 16 vCPUs (AMD EPYC).", "r²SCAN single point with independent-particle optics (18 atoms, 72 k-points, 73 empty bands): 6.7 min on 4 vCPUs (AMD EPYC).", "r²SCAN single point with independent-particle optics (18 atoms, 72 k-points, 1 k-point for the optics, 53 empty bands): 8 s on 16 vCPUs (AMD EPYC).", "Together these used 33 vCPU-minutes."]}}